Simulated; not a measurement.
{"formula": "Ta0.5Nb1.5Se3", "space_group": "P2_1/m", "property": "random alloy", "of": {"alloy": "(Ta1-xNbx)2Se3", "x": 0.75}, "method": {"name": "r²SCAN on a special quasirandom cell of 60 atoms, at 0 K and without the entropy of mixing", "program": "The DFT code, and icet 4.0 for the arrangement", "known_error": "We have no test on such alloys, and in our tests on eight alloys of two metals, the mixing energy missed the measured or fitted one by 17 meV per atom on average, and by 48 in Cu–Au."}, "notes": ["Neither end member was found to have moments, and the cell was calculated without spin.", "Ta is spread evenly over 2 kinds of site, though real atoms may prefer one.", "The formation energy is relative to bcc Nb, bcc Ta and trigonal Se."], "structure": {"cell": {"a": 6.569, "b": 3.481, "c": 9.327, "beta": 104.08}, "sites": [[{"Ta": 0.25, "Nb": 0.75}, "2e", 0.115, 0.25, 0.136], [{"Ta": 0.25, "Nb": 0.75}, "2e", 0.3215, 0.25, 0.5029], ["Se", "2e", 0.5245, 0.25, 0.2985], ["Se", "2e", 0.7328, 0.25, 0.0117], ["Se", "2e", 0.9678, 0.25, 0.6567]], "relaxed_in": "r²SCAN", "starting_structure": "one between the relaxed Ta2Se3 and Nb2Se3, both begun in the structure of Ta2Se3, which is a calculated one from the Materials Project"}, "values": {"mixing_energy_meV_per_atom": -7.3, "interaction_parameter_eV_per_shared_site": -0.098, "formation_energy_eV_per_atom": -0.97, "density_g_per_cm3": 7.49, "volume_Å3_per_atom": 20.69, "volume_above_vegards_law_percent": 0.6}, "ground_state": {"method": "r²SCAN", "program": "dft", "energy_above_hull_meV_per_atom": 31}, "notes_on_the_results": {"notes": ["By a learned potential, Ta2Se3 would distort in this structure and gain 9 meV per atom. Its energy and volume leave that out, while the alloy's cell was free to distort, so the mixing energy may be too low, and the departure from Vegard's law may be the distortion's.", "By a learned potential, Nb2Se3 would distort in this structure and gain 7 meV per atom. Its energy and volume leave that out, while the alloy's cell was free to distort, so the mixing energy may be too low, and the departure from Vegard's law may be the distortion's.", "Among measured and predicted phases the hull is of Nb3Se4 (P6_3/m) and TaSe2 (R3m), and lies 38 meV per atom below the end members in this structure, from which the mixing energy is taken.", "The mixing energy takes the end members on the cell's own k-points, and would be −7.4 meV per atom with them on their usual meshes. In our tests on small cells of metals, the k-points left errors of up to 4 meV per atom in the mixing energy.", "The structure is the supercell's average, in Ta2Se3's symmetry, and the atoms lie up to 0.24 Å from its sites. A learned potential took the relaxation's first steps, and DFT finished it.", "Another structure of this formula, one built by analogy with a form of Nb₃VSe₆, in space group P6_322, lies 11 meV per atom above the crystal."]}, "run_times": {"this_property": ["r²SCAN single point, 4 runs (10 atoms): from 12 s (150 k-points, light settings) to 16 s (48 k-points, spin-polarised) on 4 vCPUs (AMD EPYC), summing to 55 s.", "r²SCAN single point, 9 runs: from 7 s (10 atoms, 150 k-points, spin-polarised, light settings) to 16 s (20 atoms, 90 k-points, spin-polarised, light settings) on 16 vCPUs (AMD EPYC), summing to 99 s.", "r²SCAN relaxation (10 atoms, 180 k-points, 6 steps): 14 s on 16 vCPUs (AMD EPYC).", "r²SCAN single point with band energies (10 atoms, 210 k-points, bands at 324 k-points): 17 s on 16 vCPUs (AMD EPYC).", "r²SCAN single point with density of states (10 atoms, 108 k-points, 864-point k-mesh for the density of states): 8 s on 16 vCPUs (AMD EPYC).", "r²SCAN+SOC single point with density of states (10 atoms, 108 k-points, 864-point k-mesh for the density of states): 45 s on 16 vCPUs (AMD EPYC).", "The learned potential PET-MAD, first guess at the structure, which DFT may not use (10 atoms): 11 s on 4 vCPUs (AMD EPYC).", "r²SCAN single point, 5 runs (10 atoms): from 10 s (150 k-points, light settings) to 15 s (180 k-points, light settings) on 4 vCPUs (AMD EPYC), summing to 62 s.", "r²SCAN single point, 12 runs: from 6 s (10 atoms, 150 k-points, spin-polarised, light settings) to 5.8 min (60 atoms, 80 k-points) on 16 vCPUs, summing to 8.8 min.", "r²SCAN relaxation, 2 runs (7 steps): 15 s (10 atoms, 180 k-points) and 4.5 min (60 atoms, 36 k-points) on 16 vCPUs (AMD EPYC).", "r²SCAN single point with band energies (10 atoms, 210 k-points, bands at 306 k-points): 16 s on 16 vCPUs (AMD EPYC).", "The learned potential PET-MAD, relaxations of the shaken end members, with the choice of their supercell, 2 runs: 93 s (60 atoms) and 95 s (100 atoms) on 4 vCPUs (AMD EPYC).", "HSE06 single point with band energies, 2 runs (10 atoms, 80 k-points, bands at 11 k-points): 35 to 37 s each on 16 vCPUs (AMD EPYC).", "icet and the learned potential PET-MAD, search for a special quasirandom structure, and its relaxation to start DFT from (60 atoms): 61 s on 4 vCPUs (AMD EPYC).", "Together these used 5.2 vCPU-hours.", "Of these, the runs added for a random alloy's supercell (methods run: r²SCAN, a learned potential, HSE06) used 5.0 vCPU-hours.", "A calculation may also rest on runs that weren't added for it.", "Its runs, timed or not, include those on its pure end members."]}}